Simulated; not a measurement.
{"formula": "TbPtGe", "space_group": "Pnma", "property": "Bader charges", "method": {"name": "r²SCAN, with Bader's analysis of the density", "program": "our DFT code", "known_error": "In our tests on ten compounds of lanthanides with 4f in the core, our DFT code's charge on the lanthanide was 0.03 to 0.08 e higher than VASP's, and no other element's differed by more."}, "notes": ["A Bader charge is not an oxidation state: in a salt it's usually smaller, and in an alloy it also counts how the atoms share the space.", "Our own script averages the atoms' charges, and gives any maximum of the density on a bond between two like atoms of a non-metal or metalloid to those atoms.", "Electrons between the atoms, as in an electride, count as an atom's unless the density has a maximum there.", "The values leave out spin–orbit coupling.", "The remaining notes are on the crystal's structure and ground state.", "A real form can lie above another if it is made at high pressure or temperature. DFT can also misrank two forms, as r²SCAN puts rutile above anatase, and hcp Co above bcc.", "Tb is calculated as trivalent, with its 4f electrons held in the core, so their moment and levels are left out. Its PAW file is pslibrary's, regenerated with an added f projector that was set by agreement with VASP.", "The ground state's values with spin–orbit coupling are our DFT code's without it, plus the changes that VASP finds in r²SCAN, since our DFT code can't add it with our PAW files that hold 4f electrons in the core."], "caution": "The crystal's structure or ground state is in some doubt; see the notes after the results.", "structure": {"cell": {"a": 7.056, "b": 4.361, "c": 7.581}, "sites": [["Tb", "4c", 0.0033, 0.25, 0.2046], ["Pt", "4c", 0.2955, 0.25, 0.9164], ["Ge", "4c", 0.1895, 0.25, 0.5885]], "relaxed_in": "r²SCAN", "starting_structure": "a measured one from the Crystallography Open Database"}, "values": {"mean_charges_e": {"Tb": 1.67, "Pt": -1.46, "Ge": -0.21}, "mean_basin_volumes_Å3": {"Tb": 16.2, "Pt": 24.4, "Ge": 17.7}}, "ground_state": {"method": "r²SCAN", "program": "our DFT code", "energy_above_hull_meV_per_atom": 9, "magnetic_order_without_4f_moments": "none"}, "notes_on_the_results": {"notes": ["The remaining notes are on the crystal's structure and ground state.", "The crystal lies 9 meV per atom above another structure of this formula, one built by analogy with a form of SmPtGe, in space group Pmmn."]}, "run_times": {"this_property": ["Our DFT code, r²SCAN single point with Bader charges (12 atoms, 400 k-points): 16 s on 16 vCPUs (AMD EPYC)."]}}